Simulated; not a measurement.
{"formula": "W2Cr", "space_group": "I4/mmm", "property": "electric field gradients and quadrupole couplings", "method": {"name": "r²SCAN", "program": "dft", "known_error": "In our tests on 74 crystals, 83 quadrupole couplings of various elements lay typically 10% from the measured ones, and within 25% four times in five, though small ones can be far off."}, "notes": ["The gradients are for atoms at rest. Vzz is the tensor's principal value of largest size. A coupling is the size of eQVzz/h, for the isotope's tabulated quadrupole moment Q (Stone, IAEA, INDC(NDS)-0833, 2021).", "Spin–orbit coupling is left out, which can move the gradients at and beside W. In our tests it moved some heavy elements' by next to nothing, and Bi's in Bi₂Se₃ by over half.", "We haven't compared a gradient at W with measurement, so the known error doesn't cover it.", "The remaining notes are on the crystal's structure and ground state.", "r²SCAN puts the magnetic metals Cr, Fe and Co too low in energy beside many of their compounds, so one that has been made can seem unstable, most of all where that element is among its competing phases."], "caution": "Some of these results are doubtful; see the notes after them.", "values": {"sites": {"W": {"Vzz_1e21_V_per_m2": 0.05, "asymmetry": 0.0}, "Cr": {"Vzz_1e21_V_per_m2": -0.17, "asymmetry": 0.0, "Vzz_axis": "along c", "isotope": "53Cr", "quadrupole_coupling_size_MHz": 0.634, "highest_NQR_line_MHz": 0.317}}}, "structure": {"cell": {"a": 3.072, "c": 9.199}, "sites": [["W", "4e", 0, 0, 0.3382], ["Cr", "2a", 0, 0, 0]], "relaxed_in": "r²SCAN", "starting_structure": "a calculated one from the Alexandria database"}, "ground_state": {"method": "r²SCAN", "program": "dft", "energy_above_hull_meV_per_atom": 146, "magnetic_order": "none"}, "notes_on_the_results": {"notes": ["By Löwdin's projections, Cr's d orbitals hold 5.23 electrons, and dxy + dx²−y² − (dxz + dyz)/2 − dz² is −0.02, with z along the axis of Vzz. These counts move charge from anions to cations, so they compare only between sites with like neighbours, and to about 0.03 electron. A positive imbalance makes Vzz more positive, but uneven p orbitals, which aren't counted, often outweigh it.", "At W, a coarser mesh of k-points may change the gradient by up to a quarter, or by 0.04 × 10²¹ V/m² where it is small."]}, "run_times": {"this_property": ["r²SCAN single point with electric field gradients (3 atoms, 23,328 k-points): 36 s on 16 vCPUs (Intel Xeon).", "r²SCAN single point with electric field gradients (3 atoms, 9,600 k-points): 34 s on 4 vCPUs (Intel Xeon).", "r²SCAN single point (3 atoms, 4,500 k-points): 24 s on 4 vCPUs (Intel Xeon).", "Together these used 13 vCPU-minutes."]}}